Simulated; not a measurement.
{"formula": "CaIr6Ga12", "space_group": "R-3m", "property": "Mössbauer parameters", "of": {"nucleus": "193Ir"}, "method": {"name": "r²SCAN", "program": "dft", "known_error": "These runs use's own PAW data, which differ from the ground state's."}, "notes": ["Spin–orbit coupling is left out, which can move the gradients at and beside Ir. In our tests it moved some heavy elements' by next to nothing, and Bi's in Bi₂Se₃ by over half.", "Where the asymmetry is near 1, the signs and Vzz's axis say little."], "structure": {"cell": {"a": 11.442, "c": 8.5}, "sites": [["Ca", "3a", 0, 0, 0], ["Ir", "18h", 0.1372, 0.8628, 0.5894], ["Ga", "18g", 0.3832, 0, 0.5], ["Ga", "18h", 0.0937, 0.9063, 0.3121]], "relaxed_in": "r²SCAN", "starting_structure": "a calculated one from the Alexandria database"}, "values": {"sites": {"Ir": {"isomer_shift_mm_per_s": -0.1, "quadrupole_splitting_mm_per_s": 1.76, "Vzz_1e21_V_per_m2": 10.0, "asymmetry": 0.95, "Vzz_axis": "at 79° to its shortest bond (to Ga)"}}}, "ground_state": {"method": "r²SCAN", "program": "dft", "energy_above_hull_meV_per_atom": 85, "magnetic_order": "none"}, "notes_on_the_results": {"notes": ["The parameters are for atoms at rest. Velocities are for the γ ray of 73 keV. The splitting has the sign of eQVzz, for the ground level's tabulated quadrupole moment Q of +751 mb (Stone, IAEA, INDC(NDS)-0833, 2021).", "At Ir, a coarser mesh of k-points changes the quadrupole splitting by 0.11 mm/s.", "By Löwdin's projections in the DFT code, Ir's d orbitals hold 8.15 electrons, and dxy + dx²−y² − (dxz + dyz)/2 − dz² is −0.08, with z along the axis of Vzz. These counts move charge from anions to cations, so they compare only between sites with like neighbours, and to about 0.03 electron. A positive imbalance makes Vzz more positive, but uneven p orbitals, which aren't counted, often outweigh it.", "The isomer shift is against Ir metal, from the density at the nucleus by a straight line that is fitted to the measured shifts of 7 sites. So few sites make the known error itself unsure, and five of them are complex ions, which we calculated in salts of our own choice."]}, "run_times": {"this_property": ["r²SCAN single point with electric field gradients (19 atoms, 9×9×9 k-mesh): 75 s on 4 vCPUs (Intel Xeon).", "r²SCAN single point with electric field gradients on a coarser k-mesh as a check (19 atoms, 7×7×7 k-mesh): 83 s on 4 vCPUs (Intel Xeon).", "r²SCAN single point (19 atoms, 7×7×7 k-mesh): 30 s on 16 vCPUs (Intel Xeon).", "Together these used 19 vCPU-minutes."]}}